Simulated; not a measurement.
{"series": "Loss of CO from M(C2H4)(CO)5 as a neutral molecule, in the gas", "what_changes": "the central atom, M", "about": "These values are gathered from the members' own records, and the series may have further members that aren't given here. A pair of members is compared in the methods that have both. The methods disagree on it if two put it in opposite orders, each by more than any stated margin, and it's otherwise too close to tell if one is within that margin. Signs are counted likewise. A percentage is null where the mean size is within the margin. Agreement between methods doesn't show that they're right.", "quantities": [{"quantity": "the reaction's enthalpy at 298 K, in kJ/mol", "methods_and_checks": ["Single points, in Gaussian bases, on PBE0-D3(BJ) structures, with shared vibrational and spin–orbit terms. CCSD(T) is in a triple-zeta basis, with MP2's correction to quadruple zeta. A member may never have been made. The check that follows covers only the members that are marked as within it. On 25 measured binding enthalpies of neutral ligands (mostly CO on transition metals, and amines and ethers on group 13), ωB97M-V is off by a mean of 13 kJ/mol (12%), and misses the marks that were set beforehand."], "members": [{"member": "Cr(C2H4)(CO)5", "note": "It's within the check. The DFT code warned of Cr(C2H4)(CO)5 in CCSD(T) (failed full ci check), so that method's value is less sure.", "ωB97M-V": 129.6, "PBE0-D3(BJ)": 143.6, "r²SCAN-D4": 153.4, "ωB97M(2)": 155.0, "CCSD(T)": 142.1}, {"member": "Mo(C2H4)(CO)5", "note": "It's within the check.", "ωB97M-V": 136.8, "PBE0-D3(BJ)": 147.6, "r²SCAN-D4": 153.5, "ωB97M(2)": 149.4, "CCSD(T)": 141.3}, {"member": "W(C2H4)(CO)5", "note": "It's within the check.", "ωB97M-V": 149.2, "PBE0-D3(BJ)": 162.8, "r²SCAN-D4": 167.1, "ωB97M(2)": 164.2, "CCSD(T)": 153.3}], "agreement": {"margin": 4.0, "all methods": {"on_each_member's_sign": {"agree": 3, "disagree": 0}, "on_each_pair's_order": {"agree": 2, "disagree": 1}}, "PBE0-D3(BJ) against ωB97M-V": {"on_each_member's_sign": {"agree": 3, "disagree": 0}, "on_each_pair's_order": {"agree": 2, "disagree": 0, "too_close_to_tell": 1}, "mean_difference": 12.8, "mean_absolute_difference_as_percent_of_the_mean_size": 9.2, "mean_absolute_difference_in_changes_between_members_as_percent_of_their_mean_size": 16.3}, "r²SCAN-D4 against ωB97M-V": {"on_each_member's_sign": {"agree": 3, "disagree": 0}, "on_each_pair's_order": {"agree": 2, "disagree": 0, "too_close_to_tell": 1}, "mean_difference": 19.5, "mean_absolute_difference_as_percent_of_the_mean_size": 14.1, "mean_absolute_difference_in_changes_between_members_as_percent_of_their_mean_size": 36.2}, "ωB97M(2) against ωB97M-V": {"on_each_member's_sign": {"agree": 3, "disagree": 0}, "on_each_pair's_order": {"agree": 2, "disagree": 1}, "mean_difference": 17.7, "mean_absolute_difference_as_percent_of_the_mean_size": 12.8, "mean_absolute_difference_in_changes_between_members_as_percent_of_their_mean_size": 65.3}, "CCSD(T) against ωB97M-V": {"on_each_member's_sign": {"agree": 3, "disagree": 0}, "on_each_pair's_order": {"agree": 2, "disagree": 0, "too_close_to_tell": 1}, "mean_difference": 7.03, "mean_absolute_difference_as_percent_of_the_mean_size": 5.1, "mean_absolute_difference_in_changes_between_members_as_percent_of_their_mean_size": 42.9}}}, {"quantity": "the length of the bond that breaks, in Å", "methods_and_checks": ["Relaxed in PBE0-D3(BJ), in the DFT code. On 33 measured gas-phase bond lengths, PBE0-D3(BJ) is off by a mean of 0.009 Å (0.5%), and passes the marks that were set beforehand."], "members": [{"member": "Cr(C2H4)(CO)5", "PBE0-D3(BJ)": 1.887}, {"member": "Mo(C2H4)(CO)5", "PBE0-D3(BJ)": 2.044}, {"member": "W(C2H4)(CO)5", "PBE0-D3(BJ)": 2.042}]}]}